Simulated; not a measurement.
{"series": "The intrinsic stacking fault on (1 1 1) in zinc-blende Ga(1−x)Al(x)Sb", "what_changes": "the composition", "about": "These values are gathered from the members' own records, and the series may have further members that aren't given here. A pair of members is compared in the methods that have both. The methods disagree on it if two put it in opposite orders, each by more than any stated margin, and it's otherwise too close to tell if one is within that margin. Signs are counted likewise. A percentage is null where the mean size is within the margin. Agreement between methods doesn't show that they're right.", "quantities": [{"quantity": "the fault's energy, in mJ/m²", "methods_and_checks": ["r²SCAN relaxed a member in the DFT code, with plane waves and PAW, and any other functional is a single point on that structure, scaled to its own volume but for HSE06 and TASK. The changes from the pure host missed their check against six measured alloys, of Cu, Ag, Ni and Ge. All fell, as measured, but five fell too far, and the median error was 91% (19 mJ/m²). In Cu that can take the energy below zero, where the measured ones stay positive. The one semiconductor was GeSi, whose measured change is within its own error. Real alloys needn't be random."], "members": [{"member": "x = 0", "r2SCAN": 47.8, "HSE06": 42.1, "PBEsol": 44.7}, {"member": "x = 0.25", "note": "Its 3 quasirandom cells span 0.0 mJ/m².", "r2SCAN": 41.8, "HSE06": 37.4, "PBEsol": 37.4}, {"member": "x = 0.5", "note": "Its 3 quasirandom cells span 0.0 mJ/m².", "r2SCAN": 36.7, "HSE06": 33.3, "PBEsol": 31.1}, {"member": "x = 0.75", "note": "Its 3 quasirandom cells span 0.0 mJ/m².", "r2SCAN": 32.4, "HSE06": 29.7, "PBEsol": 25.7}], "agreement": {"margin": 3.0, "all methods": {"on_each_member's_sign": {"agree": 4, "disagree": 0}, "on_each_pair's_order": {"agree": 6, "disagree": 0}}, "HSE06 against r2SCAN": {"on_each_member's_sign": {"agree": 4, "disagree": 0}, "on_each_pair's_order": {"agree": 6, "disagree": 0}, "mean_difference": -4.05, "mean_absolute_difference_as_percent_of_the_mean_size": 10.2, "mean_absolute_difference_in_changes_between_members_as_percent_of_their_mean_size": 19.5}, "PBEsol against r2SCAN": {"on_each_member's_sign": {"agree": 4, "disagree": 0}, "on_each_pair's_order": {"agree": 6, "disagree": 0}, "mean_difference": -4.95, "mean_absolute_difference_as_percent_of_the_mean_size": 12.5, "mean_absolute_difference_in_changes_between_members_as_percent_of_their_mean_size": 23.4}}}]}